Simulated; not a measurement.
{"formula": "NbFePt14", "space_group": "P4/mmm", "property": "orbital make-up of the electronic states", "method": {"name": "r²SCAN, with Löwdin's projections of the states", "program": "our DFT code", "known_error": "In our tests on 61 crystals, our DFT code and VASP agreed within 0.05 eV on a centre and 1 point on a share nine times in ten, but another choice of orbitals often changes a share by 10 to 60% of itself, and typically moves a centre by 0.1 eV, or by 0.3 for an early metal's d and 0.7 for a metal's p."}, "notes": ["Our DFT code projects the states on free atoms' orbitals, made orthogonal by Löwdin's method, and our own script averages over energy, so counts and shares are approximate.", "A shell's centre is the mean energy of the middle 80% of its filled states, over all its element's atoms, and its marks are the means around their 10% and 90% points. Its count includes its share of the bonds, so a formally empty shell has one too.", "Energies are from the Fermi level, and states are counted down to −12 eV, or −17 for Nb 4d. A shell may have gaps between its marks, so its centre is a mean and needn't be a level. Weight in a distant band can pull a mark far out, and the centre too.", "Densities of states are of both spins, and are converged to about 5%, except beside narrow peaks and in dips. Those at the Fermi level are averaged over about 0.1 eV, so beside a steep edge they take in its tail.", "The rest of the states lies in shells that aren't named, such as most elements' outer s, or in no orbital, as between the atoms. Most metals' empty p shells aren't projected on, so their neighbours' counts and shares take in part of that weight.", "These states are calculated without spin–orbit coupling, which would split Pt 5d.", "The remaining notes are on the crystal's structure and ground state.", "r²SCAN puts the magnetic metals Cr, Fe and Co too low in energy beside many of their compounds, so one that has been made can seem unstable, most of all where that element is among its competing phases.", "r²SCAN can give a metal moments that are too large, or that the real one lacks, and can choose the wrong order."], "structure": {"cell": {"a": 5.549, "c": 7.915}, "sites": [["Nb", "1a", 0, 0, 0], ["Fe", "1c", 0.5, 0.5, 0], ["Pt", "1b", 0, 0, 0.5], ["Pt", "1d", 0.5, 0.5, 0.5], ["Pt", "2e", 0, 0.5, 0.5], ["Pt", "2f", 0, 0.5, 0], ["Pt", "8r", 0.2509, 0.2509, 0.2423]], "relaxed_in": "r²SCAN", "starting_structure": "a calculated one from the Alexandria database"}, "values": {"filled_shells": {"Nb 4d": {"electrons_per_atom": 4.0, "centre_eV": -3.87, "lower_mark_eV": -6.7, "upper_mark_eV": -0.9}, "Fe 3d": {"electrons_per_atom": 6.3, "centre_eV": -4.14, "lower_mark_eV": -6.2, "upper_mark_eV": -1.4}, "Pt 5d": {"electrons_per_atom": 8.9, "centre_eV": -3.49, "lower_mark_eV": -6.2, "upper_mark_eV": -0.8}}, "states_at_the_fermi_level_per_eV_per_atom": 0.93, "mean_states_per_eV_per_atom_in_ranges_from_the_fermi_level": {"−1.5 to 0 eV": 1.08, "−0.3 to 0 eV": 1.14, "0 to 0.3 eV": 0.81, "0 to 1.5 eV": 0.66}, "shares_at_the_fermi_level_percent": {"Pt 5d": 87, "Fe 3d": 3, "Nb 4d": 3, "the rest": 8}, "states_at_the_fermi_level_per_eV_per_atom_of_its_element": {"Nb 4d": 0.38, "Fe 3d": 0.38, "Pt 5d": 0.93}}, "ground_state": {"method": "r²SCAN", "program": "our DFT code", "energy_above_hull_meV_per_atom": 40, "magnetic_order": "antiferromagnetic"}, "notes_on_the_results": {"notes": ["Within 1.5 eV of the Fermi level the density of states, per eV and atom and averaged over about 0.1 eV, is highest (1.22) at the lower end of that range. Within 1.5 eV of the Fermi level it is lowest (0.40) at +0.55 eV."]}, "run_times": {"this_property": ["Our DFT code, r²SCAN single point with density of states (32 atoms, 5×5×5 k-mesh, 10×10×10 k-mesh for the density of states, spin-polarised): 2.2 min on 16 vCPUs (AMD EPYC)."]}}